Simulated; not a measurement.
{"formula": "CuSe", "space_group": "P6_3/mmc", "property": "a calculation that gave no result", "of": "the paramagnet's gap, local moments and mass enhancement, from its d electrons' repulsion", "method": {"name": "DFT+DMFT, starting from the crystal as relaxed in r²SCAN", "program": "Quantum ESPRESSO 7.5", "settings": {"double_counting": "fixed", "kelvin": 600, "anion_u": true}, "in_general": "Dynamical mean-field theory solves open d shells' density–density repulsion by quantum Monte Carlo, without magnetic order, spin–orbit coupling or correlations between atoms. It starts from DFT, with a fixed U lowering anions' p levels. U is from linear response (±0.5 eV), and J 70% of the atom's. Gaps are mostly within 1 eV of measurement (Fe₂O₃'s is nearly doubled), γ within about threefold. Some Mott insulators stay metallic. Its bands are r²SCAN's, or PBEsol's if that loop fails, lets a d count run away or loses a high spin. In our tests its gaps on r²SCAN's and PBEsol's bands differed by up to about 0.8 eV, either way. On r²SCAN's its γ was lower in 9 of 10 metals, typically by 15%, and so further below measurement in 8. On r²SCAN's bands over a third of the high-spin oxides of Mn, Fe and Co didn't settle, and so got no values. On PBEsol's, the fluoride MnF₂'s gap is 2 to 4 eV too narrow. Quantum ESPRESSO gives the bands and U. TRIQS gives the orbitals and lattice sums, and w2dynamics the Monte Carlo, which TRIQS repeats. Our own scripts run the loop, fit the self-energy, and derive gaps, masses and γ."}, "notes": ["Its times may leave out other runs that it had begun."], "structure": {"cell": {"a": 3.985, "c": 17.352}, "sites": [["Cu", "2c", "1/3", "2/3", 0.25], ["Cu", "4f", "1/3", "2/3", 0.6078], ["Se", "2d", "1/3", "2/3", 0.75], ["Se", "4e", 0, 0, 0.0693]], "relaxed_in": "r²SCAN", "starting_structure": "a calculated one from the Materials Project"}, "notes_on_the_results": {"notes": ["In PBEsol without spin, the d shells of Cu1 and Cu2 have under 0.15 states in the nearest 1.5 eV of the filled bands or of the empty ones. That is this method's cut-off, so it finds no open shell to correlate."]}, "run_times": {"this_calculation": ["Quantum ESPRESSO, PBEsol ground state with its orbital projections (12 atoms): 21 s on 16 vCPUs (Intel Xeon)."]}}